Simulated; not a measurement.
{"material": "amorphous Sb₁₆S₈₄", "nominal_atomic_percent": {"S": 84.0, "Sb": 16.0}, "how_its_cells_were_made": "A learned potential (a NEP) cooled 6 melts of about 100 atoms (starting temperature 1200 K) at 0.7 K/ps, under 0.3 GPa, and another, PET-MAD, annealed them. VASP, in r²SCAN+rVV10 without spin, then relaxed each glass's atoms and volume at 0 K. The melts were cooled under a load, which was chosen to bring six trial glasses near their measured densities. So fast a quench leaves more disorder than a real glass has, and the composition may really crystallise or unmix.", "cells": 6, "density": {"method": "The volume that VASP's r²SCAN+rVV10 gave after the learned potential's quench.", "known_error": "It was about 4% under the measured density in 32 chalcogenide glasses and films.", "g_per_cm3": 2.83}, "thermal_conductivity": {"method": "Calculated by the harmonic theory of Allen and Feldman, in r²SCAN+rVV10 without spin, by our plane-wave PAW DFT code. That relaxed each cell's atoms again at its volume, to 0.003 eV/Å, and found its force constants by perturbation theory, at 300 eV and Γ. They were interpolated to 4×4×4 wavevectors, with the long-ranged forces of the Born charges. Those forces are left out in cells 4 and 6, where the filled and empty levels at that k-point, which may be a defect's, lie within 0.5 eV, and the levels there are smeared by 0.05 eV. A mode's diffusivity sums its couplings to the others by the heat flux, and we gave that sum's delta function a Gaussian's standard deviation of 0.54 to 0.57 meV, which is four spacings of the lower half of the modes. The modes have Bose–Einstein statistics, and the structure is frozen at every temperature. Anharmonicity, the long free paths of sound waves, any electrons' heat and a film's interfaces are left out.", "known_error": "It usually reads low, and it failed its check on changes. For about 35 chalcogenide glasses and films at room temperature, it gave a median of about 0.75 of the measured value, and 0.6 to 1.15 for eight in ten. Most bulk selenides read about 0.7, as did Ge₂Sb₂Te₅, the best-measured film, while one laboratory's films and two Te-rich glasses mostly read high. It followed the changes among bulk Ge–Ga–Se glasses, but among like tellurides it did worse than assuming none. Other temperatures are unchecked, and many such glasses soften or crystallise below 600 K.", "numerical_tests": "In tests on about ten chalcogenide cells, another k-point moved the value at 300 K by up to 4%, and the recommended 500 eV by about 1% at most. Leaving out the Born charges' forces lowered it by 2 to 6%. VASP's force constants, with our own sum, gave 7% more in one cell. Twice the atoms moved GeSe₂'s by −1 ± 3%.", "cautions": ["Some of these results are doubtful; see the notes after them."], "at_300_k_w_per_m_k": 0.15, "its_standard_error_over_the_cells": 0.004, "by_cell_at_300_k_w_per_m_k": {"1": 0.145, "2": 0.16, "3": 0.152, "4": 0.16, "5": 0.15, "6": 0.134}, "thermal_diffusivity_at_300_k_mm2_per_s": 0.111, "by_temperature_w_per_m_k": {"100 K": 0.133, "150 K": 0.143, "200 K": 0.147, "250 K": 0.149, "300 K": 0.15, "400 K": 0.152, "500 K": 0.152, "600 K": 0.153}, "notes_on_the_results": {"cautions": ["In cells 1 and 6, some interpolated modes away from Γ are imaginary, and are left out."]}}, "minimum_thermal_conductivity": {"method": "Cahill and Pohl's formula, for comparison, with the speeds of sound from Voigt's averages of VASP's r²SCAN+rVV10 elastic constants. For those a learned potential proposed how the ions follow a strain.", "known_error": "It reads high. For about 35 chalcogenides, the value at 300 K was a median 1.3 times the measured one, and 1.1 to 2.1 for eight in ten. Such cells' Young's moduli average about 14% under the measured ones, so the speeds are probably a little low.", "longitudinal_and_transverse_speeds_km_per_s": [2.48, 1.33], "at_300_k_w_per_m_k": 0.31, "at_high_temperature_w_per_m_k": 0.32}, "thermodynamics": {"method": "Our harmonic sums over the same r²SCAN+rVV10 modes of our DFT code, at constant volume.", "known_error": "They weren't checked against measurements. They leave out anharmonicity, expansion, the glass transition and the configurational entropy.", "heat_capacity_j_per_g_k": {"100 K": 0.3, "150 K": 0.379, "200 K": 0.429, "250 K": 0.46, "300 K": 0.48, "400 K": 0.502, "500 K": 0.514, "600 K": 0.521}, "vibrational_entropy_at_300_k_j_per_k_and_mole_of_atoms": 34.3, "zero_point_energy_mev_per_atom": 38.9}, "vibrations": {"method": "Our sums over the same harmonic r²SCAN+rVV10 modes and Allen–Feldman diffusivities of our DFT code, with the cells pooled. A participation ratio is 1 where all atoms share a mode's energy equally.", "known_error": "They weren't checked against measurements. In four cells of various glasses, VASP's wavenumbers agreed within about 5 cm⁻¹ (root mean square). So small a cell describes the lowest band poorly, and overstates a localised mode's participation ratio.", "columns": ["per cent of the modes", "their mean diffusivity in mm²/s", "per cent of the conductivity at 300 K", "their mean participation ratio at Γ", "per cent of the infrared intensity at Γ, by the Born charges of cells 1, 2, 3 and 5"], "by_wavenumber_per_cm": {"0 to 50": [12.6, 0.339, 43.1, 0.4, 1.1], "50 to 100": [19.3, 0.176, 33.9, 0.41, 4.6], "100 to 150": [14.1, 0.091, 12.6, 0.31, 8.8], "150 to 200": [8.9, 0.044, 3.8, 0.16, 11.4], "200 to 250": [7.8, 0.023, 1.7, 0.11, 11.0], "250 to 300": [9.6, 0.031, 2.6, 0.1, 26.6], "300 to 350": [8.5, 0.025, 1.8, 0.09, 21.9], "350 to 400": [3.6, 0.005, 0.2, 0.06, 3.3], "400 to 450": [5.2, 0.004, 0.1, 0.05, 4.3], "450 to 500": [8.0, 0.003, 0.2, 0.04, 3.8], "500 to 550": [1.8, 0.001, 0.0, 0.03, 1.1], "550 to 600": [0.3, 0.0, 0.0, 0.02, 1.5], "600 to 650": [0.3, 0.0, 0.0, 0.03, 0.6]}}, "run_times": ["r²SCAN+rVV10 relaxation, perturbation theory with a field and Allen–Feldman sums in our DFT code, 4 runs (100 atoms): 546 to 914 s each on 16 vCPUs (AMD EPYC, Intel Xeon).", "r²SCAN+rVV10 relaxation, perturbation theory and Allen–Feldman sums in our DFT code, 2 runs (100 atoms): 502 to 547 s each on 16 vCPUs (AMD EPYC)."]}